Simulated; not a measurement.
{"formula": "Hg3S2Cl2", "space_group": "I2_13", "property": "electronic permittivity and Born charges", "method": {"name": "HSE06 perturbation theory, with the ions held, on the structure from r²SCAN+rVV10", "program": "dft", "known_error": "In our tests of HSE06 on 19 crystals without moments, the electronic permittivity was typically 2% from the measured one, and at worst 35% too low."}, "notes": ["The indices and the reflectance, at normal incidence, hold well below the gap and above the vibrations, and the polarisability is by Clausius and Mossotti's relation.", "Tensors have x along a and y in the plane of a and b, and a Born tensor is that of the atom at its site's listed position, with a row for each direction of the field.", "The structure's stability wasn't tested in HSE06.", "The values leave out spin–orbit coupling.", "The remaining notes are on the crystal's structure and ground state.", "The gap in r²SCAN+rVV10 is typically 20 to 30% too narrow, by our tests."], "caution": "The crystal's structure or ground state is in some doubt; see the notes after the results.", "structure": {"cell": {"a": 8.941}, "sites": [["Hg", "12b", 0.3032, 0, 0.25], ["S", "8a", 0.2681, 0.2681, 0.2681], ["Cl", "8a", 0.0131, 0.0131, 0.0131]], "relaxed_in": "r²SCAN+rVV10", "starting_structure": "a measured one from the Crystallography Open Database"}, "values": {"electronic_permittivity": 4.68, "refractive_index": 2.16, "principal_refractive_indices": [2.163, 2.163, 2.163], "birefringence": 0.0, "reflectance_below_the_gap": 0.135, "electronic_polarisability_Å3_per_formula_unit": 23.5, "electronic_permittivity_tensor": [[4.68, 0, 0], [0, 4.68, 0], [0, 0, 4.68]], "born_charges_e": [{"site": "Hg", "mean": 2.04, "tensor": [[1.82, 0, 0], [0, 2.22, -0.18], [0, -0.59, 2.08]]}, {"site": "S", "mean": -1.25, "tensor": [[-1.25, 0.29, 0.32], [0.32, -1.25, 0.29], [0.29, 0.32, -1.25]]}, {"site": "Cl", "mean": -1.81, "tensor": [[-1.81, 0.21, 0.43], [0.43, -1.81, 0.21], [0.21, 0.43, -1.81]]}]}, "ground_state": {"method": "r²SCAN+rVV10", "program": "dft", "energy_above_hull_meV_per_atom": 0, "magnetic_order": "none"}, "notes_on_the_results": {"notes": ["The remaining notes are on the crystal's structure and ground state.", "Only estimates put some other structures of this formula higher, so one may still be lower. They rest on stored DFT results in the DFT code's r²SCAN, shifted by a fit to the scale of the DFT code's r²SCAN+rVV10. Only the shift depends on structures that a learned potential relaxed."]}, "run_times": {"this_property": ["HSE06 single point (14 atoms, 3×3×3 k-mesh): 28 s on 16 vCPUs (AMD EPYC).", "HSE06 DFPT permittivity and Born charges with their ground state (14 atoms, 3×3×3 k-mesh, further k-points of its own for the field's response): 64 s on 32 vCPUs (AMD EPYC).", "Together these used 42 vCPU-minutes."]}}